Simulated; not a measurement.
{"formula": "Rb4AuICl2", "space_group": "P2/m", "property": "relaxed structure and formation energy", "method": {"name": "r²SCAN+rVV10", "program": "our DFT code"}, "notes": ["A learned potential took the relaxation's first steps, and DFT finished it. No distortion of lower symmetry was looked for, except any that an order of spins or orbitals brings, so the crystal may be unstable against one.", "The values with spin–orbit coupling rest on a further run, with no atom moved. All the others leave it out. In our tests on six compounds, our DFT code and VASP differed by 0.01 eV per atom on average in the coupling's effect on the formation energy.", "The hull is built from a list of measured and predicted phases of these elements, in the same method. Most of those were relaxed by a learned potential and then loosely by DFT, which in a few left the potential's cell as it was.", "In our tests the cohesive energies of 22 transition metals missed by 0.4 eV per atom on average, and a compound carries its elements' errors in proportion.", "A label such as Rb1 counts that element's sites, in the structure's order.", "The formation energy is relative to bcc Rb, fcc Au, solid I₂ and Cl₂ molecules.", "Our list of phases has no other structure of this formula, so none was compared.", "In our tests on compounds of Rh, Ir, Pd, Pt or Au with oxygen or a halogen, the gap in r²SCAN+rVV10 was typically 30 to 50% narrower than HSE06's, which may itself be too wide."], "structure": {"cell": {"a": 8.305, "b": 4.797, "c": 8.421, "beta": 109.22}, "sites": [["Rb", "2m", 0.2348, 0, 0.7245], ["Rb", "2n", 0.2501, 0.5, 0.27], ["Au", "1a", 0, 0, 0], ["I", "1e", 0.5, 0.5, 0], ["Cl", "1f", 0, 0.5, 0.5], ["Cl", "1g", 0.5, 0, 0.5]], "relaxed_in": "r²SCAN+rVV10", "before_relaxation": {"source": "a calculated one from the Alexandria database", "space_group": "P2/m", "cell": {"a": 8.541, "b": 4.915, "c": 8.659, "beta": 109.11}, "sites": [["Rb", "2m", 0.2366, 0, 0.7261], ["Rb", "2n", 0.2527, 0.5, 0.2707], ["Au", "1a", 0, 0, 0], ["I", "1e", 0.5, 0.5, 0], ["Cl", "1f", 0, 0.5, 0.5], ["Cl", "1g", 0.5, 0, 0.5]]}}, "values": {"formation_energy_eV_per_atom": -1.589, "energy_above_hull_meV_per_atom": 45, "cohesive_energy_eV_per_atom": 2.99, "band_gap_eV": 3.54, "gap_is_direct": false, "least_direct_gap_eV": 3.56, "density_g_per_cm3": 3.86, "volume_Å3_per_atom": 39.6, "magnetic_order": "none", "formation_energy_with_spin_orbit_eV_per_atom": -1.568, "band_gap_with_spin_orbit_eV": 3.45, "least_direct_gap_with_spin_orbit_eV": 3.45, "dimensions_of_bonding": 3, "is_polar": false, "nearest_neighbours_Å": {"Rb–Cl": 3.27, "Rb–Au": 3.48, "Rb–I": 3.55}, "neighbours": {"Rb1": "3 Cl (2 at 3.27 and 1 at 3.34 Å), 1 Au at 3.49 Å and 2 I at 3.55 Å", "Rb2": "3 Cl (1 at 3.27 and 2 at 3.34 Å), 2 Au at 3.48 Å and 1 I at 3.55 Å [RbCl₃I, with angles of 89, 92, 93 and 177°]", "Au": "6 Rb (4 at 3.48 and 2 at 3.49 Å) [octahedron, angles 85 to 95°]", "I": "6 Rb at 3.55 Å", "Cl1": "6 Rb at 3.27 Å", "Cl2": "6 Rb at 3.34 Å"}, "lowest_mixture_of_other_formulas": [{"formula": "RbCl", "space_group": "Pm-3m", "share_of_atoms": 0.5, "formation_energy_eV_per_atom": -2.282, "structure_is_from": "the Materials Project"}, {"formula": "RbAu", "space_group": "Cmcm", "share_of_atoms": 0.25, "formation_energy_eV_per_atom": -0.26, "structure_is_from": "Alexandria"}, {"formula": "RbI", "space_group": "Fm-3m", "share_of_atoms": 0.25, "formation_energy_eV_per_atom": -1.71, "structure_is_from": "the Materials Project"}], "energy_above_that_mixture_meV_per_atom": 45}, "notes_on_the_results": {"notes": ["The RbCl in the mixture lies 5 meV per atom below its usual form, which is in space group Fm-3m (COD 9009736).", "The RbAu in the mixture lies 20 meV per atom below a measured form, which is in space group Pm-3m (COD 1517938).", "No moments survive from a start with parallel spins.", "The band gap is indirect, from the zone-boundary point k = (0, 0.5, 0.5) to the zone-boundary point k = (0, 0, 0.5). The least direct gap lies at the zone-boundary point k = (0, 0.5, 0). Here k is in the reciprocal axes of the conventional cell."], "on_the_method": {"known_error": "On compounds with a large volume per atom in our tests, it missed measured formation enthalpies by 0.06 eV per atom and volumes by 1.7% on average. Its competing phases and elements may have used any of our builds. Put on one zero, their energies agreed within 0.13 meV per atom in nine of ten, but about one magnetic run in fifty ended in another state."}}, "run_times": {"relaxation_and_ground_state": ["The learned potential PET-MAD, first guess at the structure, which DFT may not use (8 atoms): 13 s on 4 vCPUs (AMD EPYC).", "Our DFT code, r²SCAN+rVV10 single point, 2 runs (8 atoms): 3 s (16 k-points) and 16 s (32 k-points, spin-polarised) on 4 vCPUs.", "Our DFT code, r²SCAN+rVV10 relaxation (8 atoms, 32 k-points, 5 steps): 22 s on 4 vCPUs (Intel Xeon).", "Our DFT code, r²SCAN+rVV10 relaxation (8 atoms, 120 k-points, 2 steps): 21 s on 16 vCPUs (Intel Xeon).", "Our DFT code, r²SCAN+rVV10 single point with band energies, 2 runs (8 atoms, 32 k-points): 11 s (bands at 51 k-points) and 12 s (bands at 89 k-points) on 16 vCPUs (Intel Xeon).", "Our DFT code, r²SCAN+rVV10 single point with band energies (8 atoms, 32 k-points, bands at 20 k-points): 16 s on 4 vCPUs (Intel Xeon).", "Our DFT code, r²SCAN+rVV10+SOC single point with band energies (8 atoms, 16 k-points, bands at 13 k-points): 9 s on 16 vCPUs (Intel Xeon).", "Together these used 19 vCPU-minutes."]}}